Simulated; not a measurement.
{"property": "migration barrier of a dopant or an impurity", "host": "GeO2", "host_structure": "α-quartz", "guest": "Ga", "defect": "interstitial Ga", "charge": 1, "unpaired_electrons": 0, "choice_of_charge": "A rough first look in r²SCAN tried the charges +3 and +1. This one was taken as the lowest of those over part of the gap. It needn't be the stable one at a given Fermi level.", "definition": "The highest point of the lowest path that was found on which the guest can travel without end in at least one direction, counted from the defect's lowest form (a form is a relaxed local minimum), at a fixed charge and spin. As for diffusion in equilibrium, the path needn't pass through that form, though a guest that starts there has to get out of it first. The guest may take a host atom's site while that atom stays beside it (within 3.3 Å for the lowest form, unless the path has a lower one, and about 4.7 Å on the way, or 0.3 Å more in the larger cell). It leaves out the energy to form the defect, and any trapping at others.", "method": "Plane-wave PAW DFT in our DFT code, on the host's r²SCAN lattice, with the supercell fixed and all atoms free. Forms were relaxed from many starts and joined by climbing-image elastic bands, in r²SCAN at 420 eV, in 72 sites with one mean-value k-point. The search then went on from its low forms and hops in 243 sites with the Γ point. In all it took 181 relaxations and 152 bands in r²SCAN. r²SCAN's barrier is from single points on the deciding structures, at 520 eV with one mean-value k-point. HSE06's adds to each of those the change from r²SCAN to HSE06 in the 72-site cell, where both relaxed the forms and the bands. HSE06 had no search of its own. The barrier has no spin polarisation. Single points at 420 eV, with the searches' k-points, then tested the lowest form and the highest saddle against r²SCAN's triplet and, if that lay under 2.5 eV above, against a start with opposite spins. Warnings about magnetism can come from those. A charged cell has a uniform background, and no correction, which would nearly cancel in a barrier. There is no zero-point, thermal, spin–orbit or added dispersion term.", "known_errors": "Against measured barriers of interstitials, r²SCAN missed 13 in covalent semiconductors, mostly silicon, by 0.11 eV on average (at worst 0.75 too low); 5 of H, Li and He in TiO₂, SnO₂ and In₂O₃ by 0.42 eV on average (at worst 1.15 too low); and 10 loosely measured ones, most in nitrides, by 0.43 eV on average (at worst 1.15 too low). HSE06 did about as well. None was of a halogen or in HfO₂, ZrO₂ or Al₂O₃, and a measured barrier can include trapping or be along a harder direction. The search can miss a lower form or path. A second one, with other random starts and twice the effort, moved 3 of 97 barriers by over 0.1 eV. VASP, on the same structures, came within 0.02 eV of 18 r²SCAN barriers of closed-shell defects in hosts with a gap, on average, and 0.11 at worst.", "doubts": ["Some of these results are doubtful; see the notes after them."], "migration_barrier_eV": {"r2SCAN": 1.12, "HSE06": 1.04}, "r2SCAN_barrier_is_for_travel": "along [0 0 1]", "directions": {"about": "These are r²SCAN's as relaxed, and those by extent count from form A. Directions and planes are in the conventional cell, and stand for their equivalents, which together may span more dimensions than one path does. All but the lowest had a lighter search, and so are upper bounds.", "r2SCAN_barriers_by_extent_of_travel_eV": {"along [0 0 1]": 1.11, "in all three dimensions": 2.26}}, "path": {"about": "Structures and energies here are r²SCAN's as relaxed, before the final single points, and energies count from form A. A letter stands for all of a form's copies by symmetry, and a hop may be taken either way. Up to five of the lowest forms are listed, with those on the path. Other atoms than those named may lie well off their sites.", "forms": {"A": {"r2SCAN_energy_eV": 0.0, "is": "Ga between the sites, with a displaced Ge atom 2.9 Å from it. Nearest to the guest are 4 O at 1.76 to 1.95 Å."}, "B": {"r2SCAN_energy_eV": 0.18, "is": "Ga between the sites, with a displaced Ge atom 2.9 Å from it. Nearest to the guest are 4 O at 1.76 to 1.96 Å."}, "C": {"r2SCAN_energy_eV": 0.22, "is": "Ga 0.8 Å from a site of Ge, with a displaced Ge atom 2.8 Å from it. Nearest to the guest are 2 O at 1.75 Å and 2 O at 1.96 to 1.97 Å."}, "D": {"r2SCAN_energy_eV": 0.24, "is": "Ga 0.6 Å from a site of Ge, with a displaced Ge atom 2.8 Å from it. Nearest to the guest are 4 O at 1.74 to 1.96 Å."}, "E": {"r2SCAN_energy_eV": 0.27, "is": "Ga between the sites, with a displaced Ge atom 3.2 Å from it. Nearest to the guest are 4 O at 1.76 to 2.01 Å."}, "F": {"r2SCAN_energy_eV": 1.08, "is": "Ga between the sites. Nearest to the guest are 2 O at 2.28 Å and 4 O at 2.67 to 2.75 Å."}, "G": {"r2SCAN_energy_eV": 1.11, "is": "Ga between the sites. Nearest to the guest are 2 O at 2.12 Å and 2 O at 2.61 to 2.63 Å."}}, "hops": [{"hop": 1, "between": ["F", "G"], "largest_moves": "Ga by 1.1 Å", "r2SCAN_energies_along_it_eV": [1.08, 1.09, 1.11, 1.11, 1.11], "is_the_highest": true}], "a_sequence_of_hops_that_repeats": [1, 1], "at_the_highest_saddle": "Nearest to the guest are 2 O at 2.12 Å and 2 O at 2.61 to 2.63 Å.", "r2SCAN_top_of_the_lowest_path_found_that_passes_through_A_as_relaxed_eV": 1.77}, "r2SCAN_as_relaxed_by_sites_in_the_supercell_eV": {"72": 1.06, "243": 1.11}, "structures": {"about": "The cells are the host's r²SCAN ones. The atoms are those within 4.5 Å of the guest, in Å from it, as r²SCAN relaxed them. The saddle needn't lie beside the lowest form.", "space_group": "P3_121 (152)", "conventional_cell_ang": [[4.986, 0.0, 0.0], [-2.493, 4.318, 0.0], [0.0, 0.0, 5.677]], "supercell_ang": [[-7.48, 12.955, 0.0], [-7.48, -12.955, 0.0], [0.0, 8.637, 17.032]], "lowest_form": ["Ga 0.00 0.00 0.00", "O 0.92 -0.09 1.50", "O -1.73 -0.63 0.03", "O -0.71 1.66 -0.42", "O 1.34 -0.09 -1.42", "O 1.27 -2.50 -0.34", "Ge -2.56 1.38 0.25", "Ge 2.50 -1.42 -0.96", "O -2.07 1.36 2.03", "Ge 0.08 3.11 -1.01", "Ge 1.52 0.90 2.78", "Ge -2.72 -1.44 -1.20", "Ge 1.49 1.02 -2.90", "O -1.61 -1.82 -2.48", "O 1.06 3.46 0.36", "O 1.02 2.61 -2.40", "O 3.56 -0.96 0.32", "O 0.62 -3.10 2.36", "O -1.94 1.18 -3.32", "O 0.78 2.43 3.17", "Ge 1.45 -3.70 0.96", "O -1.68 -1.75 3.33", "O 3.18 1.25 2.30", "Ge 4.03 0.62 0.92", "O 3.81 1.68 -0.46", "O 0.55 0.30 -4.16", "O -3.89 -0.27 -1.76", "O 3.28 -1.80 -2.45", "Ge -1.05 -3.30 2.85", "O 1.39 -0.01 4.26"], "highest_saddle": ["Ga 0.00 0.00 0.00", "O 0.24 -2.05 -0.49", "O -1.89 -0.80 0.55", "O 0.63 2.09 -1.43", "O 1.46 1.59 1.49", "Ge -1.42 -2.45 0.04", "O -1.62 0.50 -2.36", "O 1.22 -1.15 2.42", "Ge 1.49 2.61 0.04", "Ge -1.07 2.12 -1.91", "Ge 2.34 0.14 1.97", "O 3.19 -0.36 0.52", "O -1.93 2.59 -0.46", "Ge 1.31 -2.48 -1.87", "Ge -2.81 -0.10 1.93", "O 1.13 -1.23 -3.08", "O -1.65 0.37 3.15", "O -2.17 -2.93 -1.42", "O -1.47 -3.34 1.50", "O 3.19 0.45 -2.31", "O -1.23 3.00 2.38", "O 2.92 -2.62 -1.26", "O -3.74 1.22 1.33", "O 3.14 2.76 -0.50", "O 0.81 4.11 0.58", "Ge 3.82 -1.93 0.07", "Ge 2.20 0.02 -3.69", "Ge -3.60 2.36 0.01", "Ge -1.10 1.93 3.76"]}, "notes_on_the_results": {"doubts": ["The lowest form's or the saddle's largest moves, in the smaller cell and then in HSE06, add up to over 0.8 Å, so HSE06's value is less sure."]}, "warnings_in_any_run_including_those_set_aside": {"cutoff_below_recommended": "The cutoff of 420 eV is below the recommended 500 eV.", "barrier_in_doubt": "The path is highest at an end point, so it has no barrier, to the accuracy of force_tolerance.", "neb_end_point": "The first end point is at least 0.011 eV higher than another geometry on the same side of the energy maximum, so the barrier from this end point is underestimated.", "lost_moment": "An atom or the cell lost its initial magnetic moment."}, "run_times": ["a first look at one charge, with several r²SCAN relaxations side by side, in our DFT code (73 atoms): 139 s on 16 vCPUs (AMD EPYC).", "a stretch of the search, which is many r²SCAN relaxations and elastic bands, in our DFT code, 3 runs (73 to 244 atoms): 4,797 to 6,126 s each on 16 vCPUs (AMD EPYC).", "r²SCAN single point, in our DFT code, 2 runs (73 atoms): 11 to 13 s each on 16 vCPUs (AMD EPYC).", "r²SCAN single point, at the higher cutoff and on the finer mesh, in our DFT code, 3 runs (244 atoms): 70 to 76 s each on 16 vCPUs (AMD EPYC).", "relaxations in r²SCAN and then in HSE06, in our DFT code, 2 runs (73 atoms): 69 to 73 s each on 16 vCPUs (AMD EPYC).", "elastic bands in r²SCAN and then in HSE06, with their ends' relaxations, in our DFT code (73 atoms): 230 s on 16 vCPUs (AMD EPYC).", "HSE06 single point, in our DFT code (73 atoms): 41 s on 16 vCPUs (AMD EPYC).", "r²SCAN single points that test a closed shell against spin-polarised states, in our DFT code, 3 runs (73 to 244 atoms): 38 to 172 s each on 16 vCPUs (AMD EPYC)."]}